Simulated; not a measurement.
{"formula": "C6H5O2N", "space_group": "P-1", "property": "relaxed structure and formation energy", "method": {"name": "r²SCAN+rVV10", "program": "dft", "known_error": "On molecular and organic crystals with hydrogen in our tests, none with a Hubbard U, it put 14 formation energies 0.1 eV per atom below their measured enthalpies, and made volumes 5% too small, on average. Its competing phases and elements may have used any of our builds. Put on one zero, their energies agreed within 0.13 meV per atom in nine of ten, but about one magnetic run in fifty ended in another state."}, "notes": ["The hull is built from a list of measured and predicted phases of these elements, in the same method. Most of those were relaxed by a learned potential and then loosely by DFT, which in a few left the potential's cell as it was.", "The formation energy leaves out zero-point energy, which matters with so much hydrogen.", "The cohesive energy is relative to free atoms, and not to free molecules.", "An organic compound can lie far above the hull and still keep, since its bonds change only over high barriers.", "A label such as C1 counts that element's sites, in the structure's order.", "The formation energy is relative to graphite, H₂ molecules, O₂ molecules and N₂ molecules.", "In a crystal of molecules, the gap in r²SCAN+rVV10 was typically 35 to 45% narrower than by G₀W₀ in our tests."], "caution": "Some of these results are doubtful; see the notes after them.", "structure": {"cell": {"a": 6.25, "b": 6.965, "c": 7.431, "alpha": 103.75, "beta": 114.36, "gamma": 107.87}, "sites": [["C", "2i", 0.0341, 0.3047, 0.1374], ["C", "2i", 0.0557, 0.2946, 0.3275], ["C", "2i", 0.2477, 0.2431, 0.4531], ["C", "2i", 0.2825, 0.2335, 0.6622], ["C", "2i", 0.3725, 0.2118, 0.1883], ["C", "2i", 0.4091, 0.2007, 0.3819], ["H", "2i", 0.0736, 0.6732, 0.622], ["H", "2i", 0.1151, 0.659, 0.9669], ["H", "2i", 0.1592, 0.2765, 0.865], ["H", "2i", 0.4402, 0.8405, 0.5251], ["H", "2i", 0.4882, 0.1766, 0.1216], ["O", "2i", 0.127, 0.2884, 0.715], ["O", "2i", 0.442, 0.1786, 0.769], ["N", "2i", 0.1905, 0.2646, 0.0701]], "relaxed_in": "r²SCAN+rVV10", "before_relaxation": {"source": "a measured one from the Crystallography Open Database", "space_group": "P-1", "cell": {"a": 6.392, "b": 7.242, "c": 7.468, "alpha": 103.71, "beta": 114.87, "gamma": 106.14}, "sites": [["C", "2i", 0.0357, 0.301, 0.1363], ["C", "2i", 0.0591, 0.2934, 0.3264], ["C", "2i", 0.2487, 0.2447, 0.4531], ["C", "2i", 0.2847, 0.2348, 0.6628], ["C", "2i", 0.3694, 0.2131, 0.1902], ["C", "2i", 0.4071, 0.204, 0.3835], ["H", "2i", 0.059, 0.677, 0.629], ["H", "2i", 0.088, 0.667, 0.952], ["H", "2i", 0.161, 0.273, 0.858], ["H", "2i", 0.464, 0.821, 0.54], ["H", "2i", 0.473, 0.182, 0.129], ["O", "2i", 0.1274, 0.2818, 0.7111], ["O", "2i", 0.4448, 0.1862, 0.7711], ["N", "2i", 0.1889, 0.2623, 0.0695]]}}, "values": {"formation_energy_eV_per_atom": -0.309, "energy_above_hull_meV_per_atom": 211, "cohesive_energy_eV_per_atom": 5.2, "band_gap_eV": 3.5, "gap_is_direct": false, "least_direct_gap_eV": 3.54, "density_g_per_cm3": 1.61, "volume_Å3_per_atom": 9.09, "magnetic_order": "none", "dimensions_of_bonding": 0, "is_polar": false, "nearest_neighbours_Å": {"C–H": 1.08, "H–O": 1.08, "C–O": 1.22, "C–N": 1.34, "C–C": 1.38}, "neighbours": {"C1 and C5": "1 H at 1.08 Å, 1 N at 1.34 Å and 1 C at 1.38 to 1.39 Å (N–C–C 122°)", "C2 and C6": "1 H at 1.08 Å and 2 C at 1.38 to 1.39 Å (C–C–C 119°)", "C3": "3 C (2 at 1.39 and 1 at 1.50 Å)", "C4": "2 O at 1.22 and 1.31 Å (125° apart) and 1 C at 1.50 Å", "H1, H2, H4 and H5": "1 C at 1.08 Å", "H3": "1 O at 1.08 Å, facing 1 N at 1.48 Å (O–H···N 176°)", "O1": "1 H at 1.08 Å and 1 C at 1.31 Å", "O2": "1 C at 1.22 Å", "N": "2 C at 1.34 Å (119° apart)"}, "lowest_mixture_of_other_formulas": [{"formula": "(NH4)2CO3·H2O", "space_group": "Pnma", "share_of_atoms": 0.607, "formation_energy_eV_per_atom": -0.855, "structure_is_from": "OQMD"}, {"formula": "C", "share_of_atoms": 0.393}], "energy_above_that_mixture_meV_per_atom": 211}, "measured": ["Measured at 293 K: a = 6.392 Å, b = 7.242 Å, c = 7.468 Å, α = 103.71°, β = 114.87° and γ = 106.14° (Chen et al., The Journal of Physical Chemistry Letters, 2022; COD 8000567). The relaxed volume is 7.6% smaller. In the measured cell, the relaxed fractional coordinates put every atom but H within 0.06 Å of its measured place, and every H within 0.25 Å. A measured place of H is often rough, above all where it was found with X-rays, which hardly see H and put it too near the atom that it is bonded to.", "Measured: volume 9.83 Å³/atom (293 K, diffraction).", "Measured: volume 9.91 Å³/atom (295 K, diffraction)."], "notes_on_the_results": {"notes": ["DFT reaches this structure both by itself and after a learned potential has taken the relaxation's first steps. No distortion of lower symmetry was looked for, except any that an order of spins or orbitals brings, so the crystal may be unstable against one.", "Its volume ends 8% smaller than in the measured structure from which it began. The calculation leaves out thermal and zero-point expansion.", "The strongest bonds, judged by their lengths, form separate C₆H₅O₂N groups, and the shortest contact between those is H–N at 1.48 Å. Between atoms other than H it is O–N at 2.56 Å.", "Learned potentials relaxed some other structures of this formula and put them higher, and DFT didn't calculate them, so one may still be lower.", "No moments survive from a start with parallel spins.", "The band gap is indirect, from a point near k = (−0.33, 0.2, 0.15) to a point near k = (0.18, 0.3, −0.48). The least direct gap lies at the zone-boundary point k = (0, 0.5, −0.5). Here k is in the reciprocal axes of the conventional cell."]}, "run_times": {"relaxation_and_ground_state": ["The learned potential PET-MAD, first guess at the structure, which DFT may not use (28 atoms): 24 s on 4 vCPUs (AMD EPYC).", "r²SCAN+rVV10 single point, 2 runs (28 atoms, 36 k-points, spin-polarised): 8 s each on 16 vCPUs (AMD EPYC).", "r²SCAN+rVV10 relaxation, 5 runs (28 atoms): from 7 s (45 k-points, 2 steps) to 21 s (36 k-points, 14 steps) on 16 vCPUs (AMD EPYC), summing to 67 s.", "r²SCAN+rVV10 single point with band energies, 2 runs (28 atoms, 45 k-points): 9 s (bands at 45 k-points) and 12 s (bands at 144 k-points) on 16 vCPUs (AMD EPYC).", "Together these used 29 vCPU-minutes."]}}